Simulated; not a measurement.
{"formula": "GdInF6", "space_group": "Fm-3m", "property": "effective masses", "method": {"name": "r²SCAN without spin–orbit coupling or phonons, as the bare bands' conductivity masses, averaged over each edge's carriers at 300 K", "program": "The DFT code and BoltzTraP2 26.3.1", "known_error": "We have no test on magnets, whose masses depend strongly on the functional."}, "notes": ["The distance to the next band is the least at one k-point, among the states within 0.1 eV of the edge.", "A density-of-states mass is that of one band with both spins which would hold as many carriers.", "Spin–orbit coupling on its heavy atoms can change the masses markedly.", "The moments are held in their order, which a real crystal may have lost at 300 K. Another order, even of nearly the same energy, can halve or double a heavy mass.", "The remaining notes are on the crystal's structure and ground state.", "The gap of a halide in r²SCAN is typically 25 to 35% too narrow, by our tests.", "r²SCAN can choose the wrong magnetic order, or give one to a crystal that really has none."], "caution": "The crystal's structure or ground state is in some doubt; see the notes after the results.", "structure": {"cell": {"a": 8.583}, "sites": [["Gd", "4a", 0, 0, 0], ["In", "4b", 0.5, 0.5, 0.5], ["F", "24e", 0.2584, 0, 0]], "relaxed_in": "r²SCAN", "starting_structure": "a calculated one from the Alexandria database"}, "values": {"electron_mass_mₑ": 1.9, "electron_density_of_states_mass_mₑ": 0.83, "effective_density_of_conduction_states_at_300_K_per_cm3": 1.9e+19, "conduction_bottom_at": "Γ", "distance_to_the_next_conduction_band_of_its_spin_eV": 2.29, "distance_to_the_conduction_bottom_of_the_other_spin_eV": 0.12, "hole_mass_mₑ": 2.7, "hole_density_of_states_mass_mₑ": 11, "effective_density_of_valence_states_at_300_K_per_cm3": 8.8e+20, "valence_top_at": "L", "distance_to_the_next_valence_band_of_its_spin_eV": 0.0, "distance_to_the_valence_top_of_the_other_spin_eV": 0.63}, "ground_state": {"method": "r²SCAN", "program": "dft", "energy_above_hull_meV_per_atom": 71, "magnetic_order": "ferromagnetic", "kind_of_order_is_decided_in_this_method": false}, "notes_on_the_results": {"notes": ["Two bands of one spin meet at the valence top, to within 5 meV.", "The remaining notes are on the crystal's structure and ground state.", "The magnetic order is undecided, since the lowest states are too close to rank with confidence.", "The gap depends on the order: in r²SCAN and on the same k-points, another state, with opposed spins and no net moment, has a gap that is 0.06 eV wider."]}, "run_times": {"this_property": ["r²SCAN single point with band energies, 2 runs (8 atoms, 6×6×6 k-mesh, spin-polarised): 10 s (bands at 1 k-point) and 13 s (bands at 20 k-points) on 4 vCPUs (Intel Xeon).", "r²SCAN single point with band energies, 4 runs (8 atoms, 6×6×6 k-mesh, spin-polarised): from 10 s (bands at 121 k-points) to 21 s (bands at 320 k-points) on 16 vCPUs (Intel Xeon), summing to 63 s.", "BoltzTraP2, band interpolation and Boltzmann transport (8 atoms, 15 bands, 337 irreducible k-points): 10 s on 4 vCPUs (AMD EPYC).", "Together these used 19 vCPU-minutes."]}}